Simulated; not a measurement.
{"formula": "Cu2ZnGeSe4", "space_group": "I-4", "property": "relaxed structure and ground state", "method": {"name": "r²SCAN0", "program": "dft", "in_general": "The crystal is relaxed with density functional theory in a plane-wave PAW code, using r²SCAN0, a hybrid of r²SCAN with a quarter of exact exchange, with spin. DFT starts from a learned potential's guess (PET-MAD or PET-OMat) where that lies near the starting structure, and from the starting structure too where the guess goes far. A few collinear magnetic orders are tried wherever a moment survives, and the relaxation keeps the starting symmetry unless such an order lowers it. All this is at 0 K, for perfectly ordered crystals, without zero-point energy, spin–orbit coupling, a Hubbard U or long-range dispersion forces. Here r²SCAN relaxes each crystal first and searches its magnetic orders. r²SCAN0 then relaxes it again on a coarser k-mesh, and its energy is corrected to the usual mesh by the change that r²SCAN shows between the two. In HSE06, where we tested it, that leaves an error of about 2 meV per atom in an insulator, and up to 20 in a metal. Where both functionals give a crystal no moments and a gap of over 0.15 eV, and r²SCAN shows that the coarser mesh displaces its structure, that is corrected in the same way.", "caveats": ["r²SCAN0 is meant for wide gaps. In our tests, those that it put under 5 eV were 0.8 eV too wide on average."]}, "structure": {"cell": {"a": 5.611, "c": 11.033}, "sites": [["Cu", "2a", 0, 0, 0], ["Cu", "2c", 0, 0.5, 0.25], ["Zn", "2b", 0, 0, 0.5], ["Ge", "2d", 0, 0.5, 0.75], ["Se", "8g", 0.2527, 0.2419, 0.1268]], "relaxed_in": "r²SCAN0", "starting_structure": "a calculated one from the Open Quantum Materials Database", "before_relaxation": {"space_group": "I-4", "cell": {"a": 5.679, "c": 11.235}, "sites": [["Cu", "2a", 0, 0, 0], ["Cu", "2c", 0, 0.5, 0.25], ["Zn", "2b", 0, 0, 0.5], ["Ge", "2d", 0, 0.5, 0.75], ["Se", "8g", 0.2434, 0.2463, 0.1252]]}}, "values": {"volume_Å3_per_atom": 21.71, "density_g_per_cm3": 5.55, "formation_energy_eV_per_atom": -0.564, "band_gap_eV": 2.13, "least_direct_gap_eV": 2.13, "magnetic_order": "none"}, "notes_on_the_results": {"notes": ["Relaxed Cu₂ZnGeSe₄: space group I-4, 8 atoms in the primitive cell, 21.71 Å³ per atom, 5.55 g/cm³", "Neighbours: Cu1 has 4 Se at 2.41 Å [CuSe₄ tetrahedron]. Cu2 has 4 Se at 2.44 Å [CuSe₄ tetrahedron]. Zn has 4 Se at 2.45 Å [ZnSe₄ tetrahedron]. Ge has 4 Se at 2.37 Å [GeSe₄ tetrahedron]. Se has 1 Ge at 2.37 Å, 2 Cu at 2.41 and 2.44 Å and 1 Zn at 2.45 Å. The shortest Cu–Cu distance is 3.93 Å, Cu–Zn 3.93 Å, Cu–Ge 3.93 Å and Zn–Ge 3.93 Å.", "Formation energy: −0.564 eV per atom, from fcc Cu (space group Fm-3m), hcp Zn (space group P6_3/mmc), Ge (space group Fd-3m) and trigonal Se (space group P3_121).", "Magnetism: no moments. No lower state with moments came from a search in r²SCAN, or from a start with high spins in r²SCAN0.", "r²SCAN had relaxed the crystal to 21.77 Å³ per atom.", "Band gap (r²SCAN0): 2.13 eV, direct, at Γ. On this structure r²SCAN's gap is 0.49 eV, and direct. r²SCAN0 is meant for wide gaps. In our tests, those that it put under 5 eV were 0.8 eV too wide on average."]}, "run_times": {"this_calculation": ["The learned potential PET-MAD, first guess at the structure, which DFT may not use (8 atoms): 13 s on 4 vCPUs (AMD EPYC).", "r²SCAN single point, 7 runs (8 atoms): from 5 s (4×4×4 k-mesh) to 19 s (256 k-points) on 4 vCPUs (AMD EPYC), summing to 77 s.", "r²SCAN relaxation (8 atoms, 5×5×5 k-mesh, 5 steps): 16 s on 4 vCPUs (AMD EPYC).", "r²SCAN0 single point, 3 runs (8 atoms): from 19 s (5×5×5 k-mesh) to 43 s (4×4×4 k-mesh, spin-polarised) on 16 vCPUs (AMD EPYC), summing to 85 s.", "r²SCAN0 single point, 2 runs (8 atoms, 4×4×4 k-mesh): 45 s and 87 s (spin-polarised) on 16 vCPUs (AMD EPYC).", "PBEsol+U single point (8 atoms, 16 k-points, spin-polarised): 6 s on 4 vCPUs (AMD EPYC).", "r²SCAN0 relaxation (8 atoms, 4×4×4 k-mesh, 4 steps): 36 s on 16 vCPUs (AMD EPYC).", "r²SCAN single point with band energies, 2 runs (8 atoms, 128 k-points): 8 s (bands at 3 k-points) and 19 s (bands at 126 k-points) on 4 vCPUs (AMD EPYC).", "r²SCAN0 single point with band energies (8 atoms, 5×5×5 k-mesh, bands at 1 k-point): 56 s on 16 vCPUs (AMD EPYC).", "Together these used 92 vCPU-minutes."]}}